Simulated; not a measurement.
{"reaction": "BH2(OMe) → BH + MeOH", "what": "Reductive elimination of H–OMe from methoxyborane, in the gas", "ligands": {"OMe": "methoxo"}, "about": "Each species is calculated as one uncharged molecule in vacuum, in its lowest form found, whatever its form in a real solid, liquid or vapour. Molecules are chosen to fill series, and some have never been made.", "series": ["Reductive elimination of H–OMe from MH2(OMe), in the gas", "Reductive elimination of H–X from BH2X, in the gas"], "method": {"program": "The DFT code, in Gaussian basis sets, with all electrons and scalar relativity (X2C).", "structures": "Shapes, conformers and spins were searched with the learned potential OrbMol-v2. The lowest few of each spin were then relaxed in PBE0-D3(BJ), which also gave the harmonic vibrations. That used x2c-TZVPPall on C and H, and the energies' basis on other atoms.", "energies": "Single points on those structures, each with a search for lower electronic states, in x2c-TZVPPall (quadruple zeta from K on) with added diffuse functions, and with no counterpoise correction. Open shells are unrestricted, and so is a singlet where that lowers it. Each species has the spin that is lowest in ωB97M-V, which is the main method. ωB97M(2) is a double hybrid.", "CCSD(T)": "On restricted Hartree–Fock orbitals, in x2c-TZVPPall, plus MP2's change on going to x2c-QZVPPall with added diffuse functions. Hf to Hg instead have cc-pwCVTZ-PP and cc-pwCVQZ-PP, with core potentials. The valence is correlated, with any shells just under it, and the rest is frozen. It isn't extrapolated to a complete basis.", "thermal_terms": "An ideal gas at 1 bar, of rigid rotors with PBE0-D3(BJ)'s unscaled harmonic vibrations. The entropy of modes under about 100 cm⁻¹ is damped by Grimme's formula. Only one conformer counts, so entropies and free energies of floppy molecules are rough. All the methods share these terms, and the spin–orbit shift.", "charges_and_bond_orders": "Intrinsic charges and spin populations come from the DFT code's own form of intrinsic atomic orbitals, and bond orders are Wiberg–Mayer indices in similar orbitals.", "spin_orbit_coupling": "Only degenerate radicals' first-order lowering is counted, from their PBE0 orbitals, or for a free atom from the DFT code's built-in PBE atom."}, "check_against_measurements": "This reaction counts as unchecked, as the check had too few cases like it. On 16 measured enthalpies of reductive elimination (of H2, CH4, SiH4 or a halogen, mostly from groups 13 and 14), ωB97M-V is off by a mean of 11 kJ/mol (3.7%), and passes the marks that were set beforehand.", "check_of_the_search": "Of 139 random reactions that were searched again, with 2.5 times the effort and other random starts, 0 of 263 species and 2 of 32 saddles came out over 4 kJ/mol lower. The largest fall in a barrier was 41 kJ/mol (13%). The reaction enthalpies moved by a mean of 0.1 kJ/mol (0.04%). That leaves out 1 whose repeat hadn't ended.", "doubts": ["Some of these results are doubtful; see the notes after them."], "products_less_reactants": {"enthalpy_at_298_K_kJ_per_mol": {"ωB97M-V": 499.4, "PBE0-D3(BJ)": 516.5, "r²SCAN-D4": 521.1, "ωB97M(2)": 505.0, "CCSD(T)": 481.2}, "agreement": "The 5 values agree on its sign. They span 40 kJ/mol, or 8% of ωB97M-V's.", "its_parts_kJ_per_mol": {"ωB97M-V electronic energy": 511.4, "spin–orbit shift": 0.0, "PBE0-D3(BJ) zero-point energy": -18.3, "heating to 298 K": 6.3}, "PBE0-D3(BJ)_entropy_at_298_K_J_per_mol_K": 143, "ωB97M-V_Gibbs_energy_at_1_bar_kJ_per_mol": {"298 K": 457, "500 K": 427, "700 K": 398}, "D3(BJ)_dispersion's_part_of_PBE0's_value_kJ_per_mol": 3.1}, "barrier": {"path": "One step, in the reactant's spin, in which a hydrogen moves from the centre to the ligand, which leaves. No other mechanism was searched, and one may be faster.", "search": "It's the lowest found in 16 tries with the learned potential OrbMol-v2, refined in PBE0-D3(BJ). It was followed downhill to both sides in PBE0-D3(BJ) too.", "check_against_measurements": "This reaction counts as unchecked, as the check had too few cases like it. A check on 9 measured activation energies (of β-hydride elimination from alkyls of B, Al and Ga, and of the decay of SiH4, Si2H6 and GeH4) missed its marks, as only 5 gave a saddle in PBE0. With ωB97M-V added for such saddles, 9 of the same cases give one, and ωB97M-V is off by a mean of 10 kJ/mol (6.3%), and most on Si2H6, whose saddle lies under its products. Its changes between like molecules are 83% off, and too few are clear for a verdict.", "notes": ["In enthalpy the saddle lies below the separate products, so parting those takes more than this barrier."], "from_the_separate_reactants_to_the_saddle_without_tunnelling": {"enthalpy_at_298_K_kJ_per_mol": {"ωB97M-V": 454.5, "PBE0-D3(BJ)": 454.5, "r²SCAN-D4": 452.2, "ωB97M(2)": 463.3, "CCSD(T)": 455.8}, "agreement": "The 5 values agree on its sign. They span 11 kJ/mol, or 2% of ωB97M-V's.", "its_parts_kJ_per_mol": {"ωB97M-V electronic energy": 468.4, "spin–orbit shift": 0.0, "PBE0-D3(BJ) zero-point energy": -14.7, "heating to 298 K": 0.9}, "PBE0-D3(BJ)_entropy_at_298_K_J_per_mol_K": 12, "ωB97M-V_Gibbs_energy_at_1_bar_kJ_per_mol": {"298 K": 451, "500 K": 448, "700 K": 446}, "D3(BJ)_dispersion's_part_of_PBE0's_value_kJ_per_mol": -1.0}, "saddle_in_PBE0-D3(BJ)": {"imaginary_wavenumber_cm⁻¹": 1202, "breaking": [{"bond": "B–H", "length_Å": 1.583, "order": 0.34}, {"bond": "B–O", "length_Å": 1.51, "order": 0.98}], "forming": [{"bond": "O–H", "length_Å": 1.055, "order": 0.5}], "moving_hydrogen's_intrinsic_charge_e": 0.36, "centre's_intrinsic_charge_e": -0.2, "atoms_Å": "B 0.000 0.000 0.000; H 0.356 -1.441 0.551; H 0.410 1.148 0.015; C 2.439 -0.569 0.866; O 1.191 -0.909 0.186; H 2.708 0.424 0.509; H 3.189 -1.309 0.599; H 2.272 -0.553 1.941"}}, "rates": {"method": "Transition-state theory for this one path, with no tunnelling or recrossing. It's capped where the step or its reverse would outrun the collisions of hard spheres 5 Å across. It's the forward rate alone, in the high-pressure limit, so a small molecule at a reactor's pressure can be far slower, and a surface far faster. The rates aren't checked against measurements, and an error of 10 kJ/mol changes one 8-fold at 300 °C. The methods share their entropies, whose error can be tenfold too, and isn't in the spread.", "200 °C": {"log10_of_the_rate_per_s": {"ωB97M-V": -37.5, "PBE0-D3(BJ)": -39.4, "r²SCAN-D4": -39.9, "ωB97M(2)": -38.1, "CCSD(T)": -36.7}, "spread_across_methods_in_powers_of_ten": 3.2, "in_ωB97M-V": {"set_by": "the products' parting", "ΔH_kJ_per_mol": 501, "log10_of_the_prefactor_of_exp(−ΔH/RT)_per_s": 17.8}}, "300 °C": {"log10_of_the_rate_per_s": {"ωB97M-V": -27.9, "PBE0-D3(BJ)": -29.5, "r²SCAN-D4": -29.9, "ωB97M(2)": -28.5, "CCSD(T)": -27.8}, "spread_across_methods_in_powers_of_ten": 2.1, "in_ωB97M-V": {"set_by": "the products' parting", "ΔH_kJ_per_mol": 501, "log10_of_the_prefactor_of_exp(−ΔH/RT)_per_s": 17.8}}, "400 °C": {"log10_of_the_rate_per_s": {"ωB97M-V": -21.5, "PBE0-D3(BJ)": -22.5, "r²SCAN-D4": -22.8, "ωB97M(2)": -22.1, "CCSD(T)": -21.5}, "spread_across_methods_in_powers_of_ten": 1.4, "in_ωB97M-V": {"set_by": "the saddle", "ΔH_kJ_per_mol": 456, "log10_of_the_prefactor_of_exp(−ΔH/RT)_per_s": 13.9}}}, "species": [{"species": "BH2(OMe)", "name": "methoxyborane", "formula": "CH5BO", "spin": "singlet", "starts_relaxed": {"by the learned potential": 24, "by DFT, until clearly higher": 3}, "in_PBE0-D3(BJ)": {"bonds_to_the_centre": [{"ligand": "H", "count": 2, "distances_Å": {"B–H": 1.203}, "bond_order": 0.97, "relaxed_force_constant_N_per_m": 357, "ligand's_intrinsic_charge_e": -0.03}, {"ligand": "OMe", "count": 1, "distances_Å": {"B–O": 1.339}, "bond_order": 1.3, "relaxed_force_constant_N_per_m": 708, "ligand's_intrinsic_charge_e": -0.14}], "angles_degrees": {"H–B–H": [123], "H–B–O": [117, 120]}, "centre's_charge_e": {"intrinsic": 0.15, "Bader": 2.05}, "dipole_moment_D": 1.63, "highest_filled_level_eV": -8.62, "orbital_gap_eV": 8.11, "zero_point_energy_kJ_per_mol": 167.5, "entropy_at_298_K_J_per_mol_K": 268, "strongest_harmonic_infrared_bands_[cm⁻¹,km/mol]": [[1029, 63], [1401, 213], [1505, 48], [2541, 109], [2649, 173]], "atoms_Å": "B 0.000 0.000 0.000; H -0.462 -0.910 0.636; H -0.635 0.623 -0.799; C 2.130 -0.301 1.086; O 1.279 0.359 0.170; H 2.494 0.426 1.814; H 2.982 -0.710 0.542; H 1.605 -1.107 1.604"}}, {"species": "BH", "name": "boron monohydride", "formula": "HB", "spin": "singlet", "spins_tried": ["singlet", "triplet"], "starts_relaxed": {"by the learned potential": 18, "by DFT, until clearly higher": 2}, "in_PBE0-D3(BJ)": {"bonds_to_the_centre": [{"ligand": "H", "count": 1, "distances_Å": {"B–H": 1.234}, "bond_order": 1.0, "relaxed_force_constant_N_per_m": 301, "ligand's_intrinsic_charge_e": 0.01}], "centre's_charge_e": {"intrinsic": -0.01, "Bader": 0.68}, "dipole_moment_D": 1.41, "highest_filled_level_eV": -6.81, "orbital_gap_eV": 4.51, "zero_point_energy_kJ_per_mol": 14.1, "entropy_at_298_K_J_per_mol_K": 172, "strongest_harmonic_infrared_bands_[cm⁻¹,km/mol]": [[2352, 261]], "atoms_Å": "B 0.000 0.000 0.000; H -0.679 0.553 0.870"}}, {"species": "MeOH", "name": "methanol", "formula": "CH4O", "smiles": "CO", "spin": "singlet"}], "notes_on_the_results": {"doubts": ["The DFT code warned of BH in r²SCAN-D4 (unstable start), so that method's value is less sure."]}, "run_times": ["search over shapes, conformers and spins, with the learned potential OrbMol-v2, 3 runs (2 to 8 atoms): 12 to 17 s each on 4 vCPUs (AMD EPYC).", "PBE0-D3(BJ) relaxations and vibrations, in the DFT code, 3 runs (2 to 8 atoms): 16 to 67 s each on 4 vCPUs (AMD EPYC).", "single points in four functionals, with PBE0's charges and bond orders, in the DFT code, 4 runs (2 to 8 atoms): 20 to 78 s each on 4 vCPUs (AMD EPYC).", "CCSD(T) in a triple-zeta basis, and MP2 in a quadruple-zeta one, in the DFT code, 2 runs (8 atoms): 12 to 16 s each on 8 vCPUs (AMD EPYC).", "CCSD(T) in a triple-zeta basis, and MP2 in a quadruple-zeta one, in the DFT code, 2 runs (2 to 6 atoms): 5 to 8 s each on 4 vCPUs (AMD EPYC).", "search for the saddle point, with the learned potential OrbMol-v2 (8 atoms): 68 s on 4 vCPUs (AMD EPYC).", "PBE0-D3(BJ) saddle search and vibrations, in the DFT code (8 atoms): 56 s on 4 vCPUs (AMD EPYC)."]}